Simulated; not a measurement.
{"material": "amorphous Ge₃₇Se₆₃", "family": "selector and phase-change alloys", "design": {"base": "Ge", "second": "Se", "second_percent": 63, "third": null, "third_percent": 0, "fourth": null, "fourth_percent": 0}, "nominal_atomic_percent": {"Ge": 37.0, "Se": 63.0}, "method": "One cell of this glass, which learned potentials quenched from the melt and DFT then relaxed. One cell's values scatter about the glass's. The melts were cooled under a load, which was chosen to bring six trial glasses near their measured densities. So fast a quench leaves more disorder than a real glass has, and the composition may really crystallise or unmix. VASP then calculated the cells in r²SCAN+rVV10 at one k-point, without spin. A cell counts as relaxed if no force is over 0.15 eV/Å. A learned potential proposes how the ions follow a strain or a field, and directions in which it slides are pinned. That can leave one cell's modulus a fifth too high. The moduli are Voigt's averages, an upper bound. Neighbours are counted within 0.4 Å of the sum of their covalent radii but not across four-membered rings, and their means are over the atoms. The mean bond length averages each kind of bond's median. The formation energy is from the elements' crystals and molecules, whose runs had their own cutoff and k-meshes, with no correction. The electrons' responses are plain r²SCAN's. The spectrum is of independent electrons on a finer mesh, with the empty bands raised by HSE06's shift. Tauc's line is fitted where α is 100,000 to 400,000 per cm. The index is at 1550 nm, from that spectrum alone. The index leaves out the defects' absorption, below the Tauc gap or under 0.25 eV in r²SCAN. A nearly gapless cell's index can be a fifth from the others'.", "check_against_measurements": {"summary": "Against measurements on chalcogenide films and glasses, this method's mean error, and its root-mean-square error in a change, were: density 3% low and 4% (32 cases, and 1 with no value); Young's modulus 14% low and 20% (32 cases); index 7% high and 11% (18 cases); dielectric constant κ 4% high and 24% (8 cases, and 2 with no value); Tauc gap 22% low and 29% (27 cases). Over amorphous materials of all sorts, they were 1% high and 2% for 50 bond lengths, and 1% high and 13% for 53 coordination numbers. Between like materials the Tauc gap did no better than predicting no change. There were too few cases to judge dielectric constant κ. No formation energy or thermal conductivity was compared.", "properties": {"density": {"bar": "met", "least_change_taken_as_resolved": "10%"}, "Young's modulus": {"bar": "missed, with an error in a change of 20%, against a bar of 13% and 44% for predicting no change", "least_change_taken_as_resolved": "22%"}, "refractive index": {"bar": "missed, with an error in a change of 11%, against a bar of 3.5% and 22% for predicting no change", "least_change_taken_as_resolved": "13%"}, "mean bond length": {"bar": "missed, with an error in a change of 2.7% among films, against a bar of 2% and 22% for predicting no change", "least_change_taken_as_resolved": "4%"}, "mean coordination number": {"bar": "missed, with an error in a change of 13% (15% among films), against a bar of 10% and 69% for predicting no change", "least_change_taken_as_resolved": "17%"}}, "failed": {"Tauc gap, between like materials": "an error in a change of 29%, against a bar of 9% and 24% for predicting no change"}}, "atoms_in_the_cell": {"Ge": 37, "Se": 63}, "density_g_per_cm3": 4.385, "youngs_modulus_gpa": 19.721, "mean_coordination": 2.72, "mean_bond_length_angstrom": 2.395, "formation_energy_ev_per_atom": -0.186, "static_dielectric_constant": 11.63, "refractive_index": 2.712, "tauc_gap_ev": 1.225, "bulk_modulus_gpa": 15.224, "shear_modulus_gpa": 7.679, "electronic_dielectric_constant": 6.987, "hse06_gap_between_levels_at_gamma_ev": 1.244, "failures": [], "structure_from_the_learned_potential": {"cubic_cell_side_angstrom": 14.178, "positions_angstrom": {"Ge": [[14.144, 10.66, 1.424], [0.561, 6.981, 2.056], [3.156, 0.917, 5.037], [7.683, 8.336, 13.541], [2.239, 11.543, 12.91], [13.115, 4.641, 3.157], [10.201, 10.6, 9.601], [0.715, 6.051, 8.074], [13.999, 13.804, 12.165], [5.212, 11.178, 7.216], [9.702, 5.597, 3.252], [6.3, 9.557, 4.274], [2.467, 8.204, 14.128], [10.948, 12.0, 3.062], [6.04, 1.83, 0.887], [7.615, 4.018, 2.937], [12.11, 2.641, 13.366], [11.203, 4.948, 10.532], [2.178, 9.135, 7.73], [2.932, 0.672, 13.686], [5.175, 2.799, 11.777], [5.024, 5.628, 13.835], [1.983, 12.496, 7.226], [3.522, 4.701, 9.706], [14.09, 13.019, 4.076], [8.203, 4.909, 6.449], [5.581, 7.423, 7.1], [12.777, 8.393, 9.064], [12.333, 11.114, 6.673], [7.573, 10.809, 1.828], [6.147, 1.56, 6.571], [11.432, 5.646, 14.168], [9.383, 1.842, 8.344], [10.367, 8.283, 12.165], [1.415, 4.08, 5.834], [12.811, 1.67, 10.145], [7.71, 13.288, 8.738]], "Se": [[7.933, 7.256, 6.705], [4.267, 0.347, 1.476], [8.282, 8.917, 3.099], [10.045, 4.011, 12.911], [2.461, 0.66, 7.296], [11.137, 3.815, 2.135], [11.685, 0.343, 11.882], [14.168, 8.47, 0.122], [4.729, 7.897, 4.908], [3.105, 2.898, 12.962], [1.629, 6.43, 5.873], [12.04, 14.058, 3.516], [10.341, 8.6, 8.481], [5.336, 13.226, 8.509], [0.669, 4.683, 1.51], [0.206, 10.649, 3.783], [7.218, 10.845, 6.043], [1.402, 3.74, 8.258], [5.847, 7.587, 0.663], [10.934, 10.544, 11.866], [3.401, 9.552, 12.426], [3.273, 3.262, 4.682], [1.705, 7.461, 9.639], [11.503, 12.287, 8.6], [8.202, 7.766, 11.283], [6.105, 5.023, 11.846], [14.153, 11.435, 12.159], [10.684, 10.605, 4.986], [0.693, 0.505, 10.133], [12.558, 6.064, 8.124], [3.482, 13.311, 11.952], [8.65, 0.66, 10.268], [8.175, 3.847, 8.586], [13.867, 13.076, 6.457], [7.567, 10.689, 13.645], [0.566, 0.682, 14.155], [4.672, 2.378, 9.579], [6.738, 1.4, 12.854], [8.803, 12.764, 2.383], [13.502, 3.254, 5.051], [2.096, 11.651, 1.079], [6.491, 3.865, 5.11], [5.338, 10.957, 2.615], [13.647, 9.193, 6.764], [1.622, 0.239, 3.311], [5.367, 0.206, 4.66], [2.703, 5.997, 13.301], [11.76, 2.001, 8.042], [5.048, 5.27, 7.853], [12.906, 7.02, 3.535], [2.694, 8.05, 2.345], [11.925, 11.308, 0.931], [4.905, 9.203, 8.611], [7.895, 11.133, 9.634], [3.357, 11.373, 5.661], [7.984, 1.752, 2.213], [5.328, 4.093, 1.566], [12.219, 6.904, 11.737], [9.891, 7.822, 0.332], [13.327, 3.716, 11.29], [8.521, 0.259, 6.662], [10.227, 4.476, 5.405], [1.862, 11.237, 9.151]]}}, "structure_relaxed_by_dft": {"cubic_cell_side_angstrom": 14.263, "positions_angstrom": {"Ge": [[14.152, 10.817, 1.504], [0.493, 7.085, 1.949], [3.263, 0.878, 5.132], [7.688, 8.187, 13.639], [2.142, 11.754, 13.007], [13.231, 4.647, 3.093], [10.165, 10.502, 9.888], [0.786, 6.028, 8.125], [14.043, 14.077, 12.231], [5.276, 11.268, 7.251], [9.75, 5.566, 3.32], [6.291, 9.515, 4.322], [2.168, 8.258, 13.907], [11.018, 12.099, 3.225], [6.182, 1.976, 0.962], [7.807, 3.87, 3.095], [12.175, 2.762, 13.321], [11.355, 5.081, 10.46], [2.287, 9.159, 7.765], [2.967, 0.79, 13.765], [5.267, 2.877, 11.835], [4.48, 5.553, 13.924], [2.07, 12.543, 7.332], [3.732, 4.767, 9.898], [14.205, 13.066, 4.242], [8.266, 5.0, 6.591], [5.555, 7.441, 7.116], [12.908, 8.471, 9.264], [12.431, 11.158, 6.888], [7.712, 10.668, 1.899], [6.335, 1.659, 6.569], [11.453, 5.514, 0.018], [9.319, 1.891, 8.259], [10.514, 8.161, 12.375], [1.406, 4.056, 5.847], [12.815, 1.747, 10.066], [8.163, 12.847, 8.375]], "Se": [[7.909, 7.346, 6.787], [4.313, 0.487, 1.458], [8.286, 8.772, 3.224], [10.063, 3.991, 12.889], [2.613, 0.592, 7.405], [11.197, 3.772, 2.22], [11.711, 0.522, 11.908], [14.024, 8.703, 0.16], [4.652, 7.924, 4.935], [3.13, 2.966, 12.949], [1.566, 6.414, 5.868], [12.193, 14.137, 3.595], [10.438, 8.517, 8.714], [5.612, 13.14, 8.573], [0.604, 4.811, 1.329], [0.185, 10.693, 3.862], [7.251, 10.852, 6.036], [1.339, 3.69, 8.227], [5.678, 7.668, 0.386], [11.198, 10.379, 12.058], [3.223, 9.748, 12.416], [3.312, 3.226, 4.762], [1.788, 7.502, 9.636], [11.529, 12.209, 8.832], [8.403, 7.574, 11.443], [5.781, 5.211, 11.789], [14.148, 11.709, 12.247], [10.78, 10.749, 5.172], [0.605, 0.55, 10.128], [12.694, 6.147, 8.255], [3.415, 13.488, 12.012], [8.688, 0.479, 9.996], [8.306, 3.996, 8.744], [13.962, 13.125, 6.629], [7.938, 10.57, 13.82], [0.584, 0.834, 14.227], [4.762, 2.398, 9.644], [6.864, 1.568, 12.973], [8.812, 12.692, 2.592], [13.608, 3.233, 4.953], [1.998, 11.832, 1.101], [6.569, 4.025, 5.19], [5.446, 10.926, 2.6], [13.738, 9.247, 6.886], [1.685, 0.159, 3.453], [5.472, 0.306, 4.621], [2.052, 6.229, 12.886], [11.76, 2.136, 8.018], [4.935, 5.297, 7.778], [13.028, 7.025, 3.546], [2.675, 8.073, 2.015], [11.888, 11.381, 1.09], [4.915, 9.242, 8.613], [7.987, 11.188, 10.229], [3.381, 11.431, 5.707], [8.118, 1.604, 2.29], [5.815, 4.207, 1.698], [12.413, 6.864, 11.884], [9.934, 7.629, 0.436], [13.434, 3.758, 11.205], [8.725, 1.049, 6.141], [10.373, 4.836, 5.603], [1.922, 11.228, 9.227]]}}, "run_times": ["melt and quench on a learned NEP in LAMMPS, and an anneal on PET-MAD-S 1.6, 6 runs (100 atoms): 695 to 2,226 s each on 4 vCPUs (AMD EPYC, Intel Xeon).", "r²SCAN+rVV10 relaxation in VASP, 6 runs (100 atoms): 314 to 1,450 s each on 16 vCPUs (AMD EPYC, Intel Xeon).", "r²SCAN response to a field in VASP, 4 runs (100 atoms): 1,008 to 1,135 s each on 16 vCPUs (Intel Xeon).", "r²SCAN+rVV10 force constants in VASP, 4 runs (100 atoms): 441 to 494 s each on 16 vCPUs (AMD EPYC, Intel Xeon).", "r²SCAN+rVV10 elastic constants in VASP, 6 runs (100 atoms): 695 to 1,020 s each on 16 vCPUs (AMD EPYC, Intel Xeon).", "HSE06 levels in VASP, 4 runs (100 atoms): 159 to 249 s each on 16 vCPUs (AMD EPYC, Intel Xeon).", "r²SCAN optical spectrum in VASP, 4 runs (100 atoms): 367 to 663 s each on 16 vCPUs (AMD EPYC, Intel Xeon)."]}